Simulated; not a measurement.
{"formula": "Ni13Ga9", "space_group": "C2/m", "property": "optical response and colour of a metal", "method": {"name": "r²SCAN", "program": "dft", "known_error": "In our tests on 21 metals, its reflectance near 633 nm missed the measured one by 4 percentage points in the median, but by 19 to 28 in copper, TiN and AuAl₂, and in an earlier test by 38 in VN."}, "notes": ["The spectrum is that of independent particles, without local fields or spin–orbit coupling. The free electrons' damping isn't calculated, but taken as 0.1 eV. The transitions between bands are smeared by 0.1 eV, and their lifetimes, which would smooth peaks and dips, are left out.", "A reflectance is a flat surface's at normal incidence, and the colour is that of its mirror reflection in daylight. They and ε are means over polarisations. The film is free-standing and has that mean ε, and the sunlight is AM1.5G. The sphere is far smaller than the wavelength, and a value for a range is a mean over photon energy.", "The lowest plasmon is taken as the first energy at which ε₁ rises through zero with an ε₂ under 2, or under 5 if that zero is sharp. The strongest peak of energy loss can lie far higher. Over 8 eV ε₁ often grazes zero, so the plasmon can be many eV wide, and another zero could have counted. Its energy hasn't been tested against measurement."], "structure": {"cell": {"a": 9.837, "b": 7.812, "c": 8.392, "beta": 125.36}, "sites": [["Ni", "2a", 0, 0, 0], ["Ni", "4f", 0.25, 0.25, 0.5], ["Ni", "4h", 0, 0.2602, 0.5], ["Ni", "4i", 0.2586, 0, 0.0135], ["Ni", "4i", 0.4465, 0, 0.6788], ["Ni", "8j", 0.1953, 0.261, 0.1615], ["Ga", "2b", 0, 0.5, 0], ["Ga", "4i", 0.1697, 0, 0.6157], ["Ga", "4i", 0.293, 0, 0.3336], ["Ga", "8j", 0.0408, 0.2123, 0.8105]], "relaxed_in": "r²SCAN", "starting_structure": "a measured one from the Crystallography Open Database"}, "values": {"unscreened_plasma_energy_of_free_electrons_eV": 3.14, "least_unscreened_plasma_energy_over_polarisations_eV": 2.52, "polarisation_of_plasmon_and_onset": "in the direction in which the crystal conducts best", "lowest_plasmon_eV": 14.99, "interband_onset_eV": null, "reflectance_percent": {"450 nm": 38, "550 nm": 52, "633 nm": 61, "650 nm": 62}, "permittivity_at_633_nm": {"ε1": -7.4, "ε2": 13}, "interband_ε2": {"0.5 eV": 103, "0.75 eV": 67, "1 eV": 49, "1.25 eV": 33, "1.5 eV": 23, "2 eV": 12, "3 eV": 8.1, "5 eV": 11}, "plasmonic_quality_−ε1/ε2_at_633_nm": 0.58, "colour_CIELAB": {"L*": 77, "a*": 3, "b*": 15, "C*": 15}, "sunlight_absorbed_by_an_opaque_piece_percent": 39, "daylight_through_a_10_nm_film_percent": 38, "width_of_hyperbolic_range_eV": 0.0, "absorption_of_a_small_sphere_in_water_um2_per_um3": {"400 to 700 nm": 24, "700 to 1350 nm": 4.7}, "mean_interband_ε2_from_800_to_2500_nm": 51}, "ground_state": {"method": "r²SCAN", "program": "dft", "energy_above_hull_meV_per_atom": 0, "magnetic_order": "none"}, "notes_on_the_results": {"notes": ["The free electrons' plasma energy is 3.14 eV (3.6 perpendicular to the ab plane, 3.2 along b and 2.5 along a). The plasmon is given for light polarised in the direction in which the crystal conducts best. That polarisation's ε₁ first rises through zero at 2.68 eV, but with an ε₂ of 8.2 that is too damped to count as a plasmon. The lowest zero that is sharp, or has little loss, is the plasmon at 14.99 eV.", "Up to 8 eV, the mean ε₂ of the transitions between bands has a local peak of 11 at 4.9 eV. For light polarised in the direction in which the crystal conducts best, the ε₂ of the transitions between bands is already over 1 at 0.3 eV, the lowest energy that is looked at, so no onset is given. A clear window, in which it stays under 1 just above the plasmon, is looked for only where the plasmon lies under 5 eV.", "At 633 nm, depending on the polarisation, the reflectance runs from 57 to 64%, a contrast of 7 points.", "The absorption of a small sphere of it in water has no strong, clear peak between 0.5 and 5 eV. The sphere's plasmon needs ε₁ near −3.5 and a small ε₂.", "From 5.21 eV to 5.59 eV, ε₁ is negative for one polarisation and positive for another, and that is the widest of several such stretches. But to count as hyperbolic it has to be larger in size than ε₂ in both, and no such range is 0.05 eV wide. Within that stretch it comes nearest at 5.43 eV, where ε is −1.0 + 11i perpendicular to the ab plane and 1.1 + 12i along a."]}, "run_times": {"this_property": ["r²SCAN single point with independent-particle optics (22 atoms, 245 k-points, 150 empty bands): 63 min on 16 vCPUs (AMD EPYC)."]}}